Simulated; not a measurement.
{"formula": "Ba3H5Cl", "space_group": "Cmcm", "property": "refractive index and optical absorption", "method": {"name": "r²SCAN by independent particles, moved to HSE06's gap, without excitons, local fields, phonons or spin–orbit coupling", "program": "dft", "known_error": "In our tests on 54 crystals with direct gaps over 1.2 eV, it missed the refractive index measured below the gap by 3% on average, while Abbe numbers were about a quarter too high, and absorption near the edge was often only half the measured."}, "notes": ["The onsets share the error of HSE06's gap. In our tests on 150 semiconductors to which it gave 1 to 4 eV, HSE06 missed the measured gap by 0.3 eV on average, and was up to about 1 eV too narrow in ionic ones.", "The remaining notes are on the crystal's structure and ground state.", "The gap in r²SCAN is typically 20 to 30% too narrow, by our tests."], "structure": {"cell": {"a": 4.307, "b": 14.401, "c": 12.18}, "sites": [["Ba", "4c", 0, 0.0841, 0.25], ["Ba", "8f", 0, 0.3765, 0.0477], ["H", "4a", 0, 0, 0], ["H", "8f", 0, 0.1926, 0.0677], ["H", "8f", 0, 0.458, 0.6406], ["Cl", "4c", 0, 0.8532, 0.25]], "relaxed_in": "r²SCAN", "starting_structure": "a calculated one from the Alexandria database"}, "values": {"refractive_index_at_long_wavelengths": 1.89, "electronic_permittivity": 3.57, "refractive_index_at_589_nm": 1.95, "refractive_index_at_589_nm_by_polarisation": {"along a": 1.96, "along b": 1.95, "along c": 1.96}, "birefringence_at_long_wavelengths": 0.006, "birefringence_at_589_nm": 0.004, "abbe_number": 18, "onset_of_direct_absorption_at_1_per_μm_eV": 3.81, "onset_above_band_gap_eV": 0.43, "onset_of_direct_absorption_at_10_per_μm_eV": 4.17, "direct_absorption_at_589_nm_per_μm": 0, "efficiency_of_an_ideal_solar_cell_0.5_μm_thick_by_direct_absorption_percent": 0.4}, "ground_state": {"method": "r²SCAN", "program": "dft", "energy_above_hull_meV_per_atom": 30, "magnetic_order": "none"}, "notes_on_the_results": {"notes": ["Every transition is moved up by 0.50 eV, which makes the least direct gap 3.49 eV, as in HSE06. The band gap in HSE06 is 3.38 eV, and without phonons nothing is absorbed between the two.", "The transition across r²SCAN's least direct gap, at Γ, is weak: its Kane energy 2|p|²/m is 0.08 eV, as a mean over polarisations (0.00 along a, 0.00 along b and 0.23 along c). The first transition at that point whose mean Kane energy is 1 eV or more lies 0.44 eV higher.", "Direct absorption that is under 1 per μm, but can still matter in a thick piece, begins at the least direct gap of 3.49 eV.", "Some polarisation reaches 1 per μm at 3.72 eV, and at 4.17 eV all of them do, a spread of 0.45 eV. By axis, it is first reached at 4.17 eV along a, 3.81 eV along b and 3.72 eV along c. In between, the strongest absorption falls back to 1.9 per μm, at 3.83 eV.", "Up to 10 eV, the mean ε₂, smoothed by 0.1 eV, has peaks of 4.1 at 5.8 eV and 3.3 at 8.6 eV."]}, "run_times": {"this_property": ["HSE06 single point with band energies (18 atoms, 24 k-points, bands at 4 k-points): 17 s on 16 vCPUs (Intel Xeon).", "r²SCAN single point with independent-particle optics (18 atoms, 81 k-points, 144 bands, k·p interpolation between the k-points): 71 s on 4 vCPUs (Intel Xeon).", "r²SCAN single point with independent-particle optics (18 atoms, 81 k-points, 1 k-point for the optics, 64 empty bands): 26 s on 4 vCPUs (Intel Xeon).", "Together these used 11 vCPU-minutes."]}}